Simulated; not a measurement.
{"formula": "NiSbO4", "space_group": "Imma", "property": "relaxed structure and formation energy", "method": {"name": "r²SCAN+U (U = 2.4 eV on Ni)", "program": "dft", "known_error": "On oxides and halides with a U in our tests, it missed measured formation enthalpies by 0.03 eV per atom and volumes by 1% on average. Its competing phases and elements may have used any of our builds. Put on one zero, their energies agreed within 0.13 meV per atom in nine of ten, but about one magnetic run in fifty ended in another state."}, "notes": ["A learned potential took the relaxation's first steps, and DFT finished it. No distortion of lower symmetry was looked for, except any that an order of spins or orbitals brings, so the crystal may be unstable against one.", "The values with spin–orbit coupling rest on a further run, with no atom moved and the spins started along c. All the others leave it out.", "The hull is built from a list of measured and predicted phases of these elements, in the same method. Most of those were relaxed by a learned potential and then loosely by DFT, which in a few left the potential's cell as it was.", "The energies of the metals with a U, and of O₂, F₂ and Cl₂, each have a shift that is fitted to measured formation enthalpies.", "A label such as O1 counts that element's sites, in the structure's order.", "The formation energy is relative to Ni's fitted energy, rhombohedral Sb and O₂'s fitted energy.", "In our tests on oxides, the gap in r²SCAN with a U missed measured ones by 0.5 eV on average, and was about as often too wide as too narrow.", "r²SCAN+U can choose the wrong magnetic order, or give one to a crystal that really has none."], "caution": "Some of these results are doubtful; see the notes after them.", "structure": {"cell": {"a": 5.614, "b": 6.069, "c": 8.761}, "sites": [["Ni", "4c", 0.25, 0.25, 0.25], ["Sb", "4a", 0, 0, 0], ["O", "8h", 0, 0.0415, 0.2285], ["O", "8i", 0.234, 0.25, 0.0035]], "relaxed_in": "r²SCAN+U (U = 2.4 eV on Ni)", "before_relaxation": {"source": "a calculated one from the Alexandria database", "space_group": "Imma", "cell": {"a": 5.725, "b": 6.12, "c": 8.859}, "sites": [["Ni", "4c", 0.25, 0.25, 0.25], ["Sb", "4a", 0, 0, 0], ["O", "8h", 0, 0.0412, 0.2291], ["O", "8i", 0.2337, 0.25, 0.0031]]}}, "values": {"formation_energy_eV_per_atom": -1.206, "energy_above_hull_meV_per_atom": 216, "band_gap_eV": 0.76, "gap_is_direct": false, "least_direct_gap_eV": 1.1, "density_g_per_cm3": 5.44, "volume_Å3_per_atom": 12.44, "magnetic_order": "ferromagnetic", "kind_of_order_is_decided_in_this_method": true, "net_moment_μB_per_formula_unit": 1.0, "formation_energy_with_spin_orbit_eV_per_atom": -1.2, "band_gap_with_spin_orbit_eV": 0.76, "dimensions_of_bonding": 3, "is_polar": false, "nearest_neighbours_Å": {"Ni–O": 1.9, "Sb–O": 2.01}, "neighbours": {"Ni": "6 O (4 at 1.90 and 2 at 2.16 Å) [NiO₆ octahedron, uneven bonds, angles 83 to 97°]", "Sb": "6 O (4 at 2.01 and 2 at 2.02 Å) [SbO₆ octahedron, angles 82 to 98°]", "O1": "2 Ni at 1.90 Å and 1 Sb at 2.02 Å", "O2": "2 Sb at 2.01 Å and 1 Ni at 2.16 Å"}, "shortest_distances_of_other_pairs_Å": {"Ni–Ni": 2.81, "Ni–Sb": 3.01, "Sb–Sb": 3.03}, "lowest_mixture_of_other_formulas": [{"formula": "NiSb2O6", "space_group": "P4_2/mnm", "share_of_atoms": 0.75, "formation_energy_eV_per_atom": -1.619, "structure_is_from": "the Materials Project"}, {"formula": "Ni7O8", "space_group": "Fm-3m", "share_of_atoms": 0.179, "formation_energy_eV_per_atom": -1.166, "structure_is_from": "our own calculations"}, {"formula": "O2", "share_of_atoms": 0.071}], "energy_above_that_mixture_meV_per_atom": 216}, "notes_on_the_results": {"notes": ["Through its 6 O, Ni shares edges with 2 Ni and 4 Sb. Through its 6 O, Sb shares edges with 4 Ni and 2 Sb.", "Another structure of this formula, one from Alexandria in space group I4_1md, lies 149 meV per atom below the crystal. That structure has a formation energy of −1.355 eV per atom and 10.6 Å³ per atom, and is listed with 12 atoms in its primitive cell. On its own mesh of k-points, that structure's gap is zero in r²SCAN+U (a full calculation may find another magnetic order, and a gap that differs by about 1 eV).", "Occupations of the d shells' natural orbitals, out of 1 for each spin, with U = 2.4 eV on Ni: Ni, majority 1.00 × 3, 0.99, 0.61 and minority 1.00 × 2, 0.99, 0.35, 0.23.", "The electrons with a U may settle in several states, and this is the lowest that a search found in this cell.", "The band gap is indirect, from Γ to a point near k = (0.46, 0.46, 0.56). Both edges of the gap belong to the majority spin. The least direct gap within one spin lies at a point near k = (0.5, 0.21, 0.49). Here k is in the reciprocal axes of the conventional cell."]}, "run_times": {"relaxation_and_ground_state": ["The learned potential PET-OMat, first guess at the structure, which DFT may not use (12 atoms): 12 s on 4 vCPUs (AMD EPYC).", "r²SCAN+U single point, 12 runs (12 atoms): from 8 s (45 k-points, spin-polarised, light settings) to 31 s (288 k-points, spin-polarised) on 4 vCPUs (Intel Xeon), summing to 3.4 min.", "r²SCAN+U single point, 12 runs (spin-polarised): from 9 s (24 atoms, 64 k-points, light settings) to 72 s (48 atoms, 80 k-points) on 16 vCPUs (Intel Xeon), summing to 5.0 min.", "r²SCAN+U search for the lowest filling of the orbitals, 3 runs (12 atoms, 16 k-points, spin-polarised, light settings): 14 to 45 s each on 4 vCPUs (Intel Xeon), summing to 73 s.", "r²SCAN+U relaxation, 2 runs (spin-polarised): 42 s (12 atoms, 5×5×5 k-mesh, 6 steps) and 89 s (48 atoms, 80 k-points, 4 steps) on 16 vCPUs (Intel Xeon).", "r²SCAN+U single point with band energies, 3 runs (12 atoms, 320 k-points, spin-polarised): from 8 s (bands at 17 k-points) to 23 s (bands at 150 k-points) on 16 vCPUs, summing to 40 s.", "r²SCAN+U single point with band energies (12 atoms, 72 k-points, bands at 17 k-points, spin-polarised): 20 s on 4 vCPUs (Intel Xeon).", "r²SCAN+U+SOC single point with band energies (12 atoms, 72 k-points, bands at 17 k-points): 19 s on 16 vCPUs (Intel Xeon).", "Together these used 2.5 vCPU-hours."]}}